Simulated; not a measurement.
{"formula": "Y5O4F7", "space_group": "C2", "property": "refractive index and optical absorption", "method": {"name": "r²SCAN by independent particles, moved to HSE06's gap, without excitons, local fields, phonons or spin–orbit coupling", "program": "dft", "known_error": "In our tests on 54 crystals with direct gaps over 1.2 eV, it missed the refractive index measured below the gap by 3% on average, while Abbe numbers were about a quarter too high, and absorption near the edge was often only half the measured."}, "notes": ["The onsets share the error of HSE06's gap. In our tests on 19 crystals other than halides to which it gave over 6 eV, HSE06 missed the measured gap, mostly an edge of absorption, by 0.65 eV on average, and was usually too narrow.", "The remaining notes are on the crystal's structure and ground state.", "The gap in r²SCAN is typically 20 to 30% too narrow, by our tests."], "values": {"refractive_index_at_long_wavelengths": 1.72, "electronic_permittivity": 2.97, "refractive_index_at_589_nm": 1.74, "refractive_index_at_589_nm_by_polarisation": {"perpendicular to the ab plane": 1.72, "along b": 1.75, "along a": 1.75}, "birefringence_at_long_wavelengths": 0.032, "birefringence_at_589_nm": 0.034, "abbe_number": 63, "onset_of_direct_absorption_at_1_per_μm_eV": 7.42, "onset_above_band_gap_eV": 0.42, "onset_of_direct_absorption_at_10_per_μm_eV": 7.67, "direct_absorption_at_589_nm_per_μm": 0, "efficiency_of_an_ideal_solar_cell_0.5_μm_thick_by_direct_absorption_percent": 0.0}, "structure": {"cell": {"a": 27.646, "b": 5.539, "c": 5.418, "beta": 90.3}, "sites": [["Y", "4c", 0.0492, 0, 0.2106], ["Y", "4c", 0.0498, 0.4962, 0.7953], ["Y", "4c", 0.1472, 0.0238, 0.7883], ["Y", "4c", 0.1486, 0.5507, 0.2118], ["Y", "4c", 0.2493, 0.474, 0.7757], ["O", "2a", 0, 0.2369, 0], ["O", "2a", 0, 0.7362, 0], ["O", "4c", 0.1001, 0.7766, 0.9805], ["O", "4c", 0.1029, 0.2768, 0.0303], ["O", "4c", 0.2023, 0.7534, 0.9601], ["F", "2b", 0, 0.3422, 0.5], ["F", "2b", 0, 0.8375, 0.5], ["F", "4c", 0.0861, 0.1623, 0.5514], ["F", "4c", 0.0897, 0.6716, 0.4674], ["F", "4c", 0.1731, 0.9104, 0.4069], ["F", "4c", 0.1737, 0.3899, 0.5928], ["F", "4c", 0.2001, 0.253, 0.0469], ["F", "4c", 0.2504, 0.0989, 0.615]], "relaxed_in": "r²SCAN", "starting_structure": "a calculated one from the Materials Project"}, "ground_state": {"method": "r²SCAN", "program": "dft", "energy_above_hull_meV_per_atom": 14, "magnetic_order": "none"}, "notes_on_the_results": {"notes": ["Every transition is moved up by 1.03 eV, which makes the least direct gap 7.06 eV, as in HSE06. The band gap in HSE06 is 7.00 eV, and without phonons nothing is absorbed between the two.", "The transition across r²SCAN's least direct gap, at Γ, is weak: its Kane energy 2|p|²/m is 0.12 eV, as a mean over polarisations. The first transition at that point whose mean Kane energy is 1 eV or more lies 0.66 eV higher.", "Direct absorption that is under 1 per μm, but can still matter in a thick piece, begins at the least direct gap of 7.06 eV.", "Some polarisation reaches 1 per μm at 7.29 eV, and at 7.82 eV all of them do, a spread of 0.53 eV. The first polarisation lies along b and the last along c, 90° apart.", "Up to 14 eV, the mean ε₂, smoothed by 0.1 eV, has a peak of 5.1 at 11.5 eV."]}, "run_times": {"this_property": ["HSE06 single point with band energies (32 atoms, 20 k-points, bands at 6 k-points): 78 s on 16 vCPUs (Intel Xeon).", "r²SCAN single point with independent-particle optics (32 atoms, 45 k-points, 275 bands, k·p interpolation between the k-points): 48 s on 16 vCPUs (AMD EPYC).", "r²SCAN single point with independent-particle optics (32 atoms, 45 k-points, 1 k-point for the optics, 114 empty bands): 21 s on 16 vCPUs (AMD EPYC).", "Together these used 39 vCPU-minutes."]}}